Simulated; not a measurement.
{"material": "ZrO2 with Ga on 6.25% of the cation sites, Sc on 6.25% of the cation sites and compensating vacancies on 3.12% of the O sites, stress-free", "series": ["ZrO2 with 2 X on cation sites, 2 Sc on cation sites and 2 anion vacancies, in a cell of 32 formula units, stress-free: the element X changes", "Fluorite oxides with 2 Ga on cation sites, 2 Sc on cation sites and 2 anion vacancies, in a cell of 32 formula units, stress-free: the host changes", "ZrO2 with n Ga on cation sites, n Sc on cation sites and n anion vacancies, in a cell of 32 formula units, stress-free: the number n changes"], "method": "Plane-wave PAW DFT in our DFT code, with static nuclei, in a neutral periodic cell of 32 formula units, Zr28Ga2Sc2O62. Structures were searched with the learned potential PET-MAD, which also proposed the steps, and relaxed on r²SCAN+rVV10's forces at the k-point (¼, ¼, ¼). Values in r²SCAN, PBEsol and LDA are each relaxed again in that functional, on its own lattice, and HSE06's are single points on the r²SCAN+rVV10 structures. Energies, gaps and charges are taken on four k-points that include Γ, after a search for lower electronic states, which also tries spin in the main method, and in the others if the gap is narrow. A gap is between the last filled and the first empty level there, a defect's included. The smooth cutoff is centred at 570 eV, or 510 eV in HSE06. The cell's edges are free and its angles held. The polar phase's long axis is a, its polar and spacer layers alternate along b, and its polar axis is c. Space groups are those of the pure oxides. The starting state was tested for a plateau by relaxing its atoms further, towards 0.001 eV/Å, and then its cell if they moved, and any fall of over 0.5 meV per formula unit was kept. The reversed states and any minimum on a route weren't tested so. The cations are in one fixed quasi-random arrangement. Coordinations are Hoppe's effective ones, with their weighted bond lengths. The dopants' and vacancies' sites aren't searched again in the reversed state, so it can differ in energy. Uniform reversal is a climbing elastic band on which the rows of anions along c are held in step, as is the ions' net shift along a and b. The atoms are otherwise free. A barrier is its top over the starting state. That top wasn't tested for a second unstable direction, so a lower way may lie beside it. The polarisation is half the charge that a reversal moves along c, by Berry phases. Those phases, and the images' and the reversed state's energies, are at (¼, ¼, ¼). The steepest slope is the field along c at which the band's own path would run downhill throughout. Nothing is relaxed in a field, so it only estimates the intrinsic coercive field. Real films switch by nuclei and moving walls, at lower fields. The free path holds no atoms, and its barrier depends on the cell's size. It was searched with PET-MAD, on which its way between the saddles rests. The other methods have only the saddle that is highest in the main one.", "known_errors": ["The checks against measurements give mean differences, for r²SCAN+rVV10 unless another method is named. Our marks were set beforehand. A value's is in brackets, and changes between compositions or stresses have to be within 50% of their size, with 80% going the right way.", "The polarisation by the tetragonal route, against spontaneous ones inferred from Y-doped HfO2 films: 12% off on 3 values (mark 20%). This met our marks.", "That polarisation, against √3 times the remanent one of (111) HfO2 films with Ce, Y or Zr: 2.1 times as large on 5 values (mark 20%); the changes are 46% off; 2 of 2 go the right way. This missed our marks. A remanent value counts only the part of a film that is polar and switches.", "The steepest slope of a uniform reversal's energy against its polarisation, on the route where it's least, against the coercive fields along c of (111) HfO2 films with Ce, Y or Zr: 7.7 times as large on 5 values (mark 50%). This missed our marks. Films switch by nuclei and moving walls.", "Barriers have no measured values. Other dopants weren't checked, nor the effects of vacancies or strain.", "VASP's r²SCAN+rVV10 differs by 4% on 22 barriers (of 74 meV per formula unit on average).", "In undoped crystals, on 24 barriers (of 106 meV per formula unit on average), the differences from the RPA are 5% for r²SCAN+rVV10, 7% for r²SCAN, 5% for PBEsol, 9% for LDA and 12% for HSE06.", "The free path is searched twice, the second time harder, and the lower sound one is kept. ", "Our DFT code warns that the Berry phases' mesh is coarse, but 2×2×4 k-points changed 15 polarisations by 0.3% at most.", "Another quasi-random arrangement of the dopants changed 48 uniform barriers by 11% on average, and 37 meV per formula unit at most."], "doubts": ["Some of these results are doubtful; see the notes after them."], "starting_state": {"r²SCAN+rVV10": {"a_b_c_A": [5.257, 5.062, 5.08], "volume_per_cation_site_A3": 33.8, "by_element": {"Ga": {"coordination": 4.9, "bond_A": 1.957, "bader_charge_e": 2.0}, "Zr": {"coordination": 6.4, "bond_A": 2.133, "bader_charge_e": 2.68}, "Sc": {"coordination": 5.8, "bond_A": 2.097, "bader_charge_e": 2.11}, "O": {"coordination": 3.3, "bond_A": 2.119, "bader_charge_e": -1.34}}, "mean_anion_shifts_from_fluorite_A": {"tetragonal_along_a": 0.351, "polar_along_c": 0.229, "antipolar_along_c": 0.247}}, "gap_eV": {"r²SCAN+rVV10": 4.22, "HSE06": 5.32}}, "uniform_reversal": {"by the tetragonal structure": {"motion": "The threefold oxygens go back through their fluorite sites, and the same layers end polar.", "no_band_to_a_reversed_state": "In r²SCAN+rVV10 the reversed state relaxed to a structure nearer to the tetragonal phase. It ended 0.18 Å rms from the pure tetragonal phase, with 0 atoms over 0.7 Å from its sites, and 9% of the way to the polar phase.", "r²SCAN+rVV10": {"tetragonal_minimum": "a distorted one, in which only 67% of the Hf and Zr that could have eight bonds keep them", "anions'_mean_travel_against_the_cations_A": 0.175, "effective_charge_of_an_anion_over_that_travel_e": -1.92, "images": {"charge_switched_uC_per_cm2": [0.0, 5.2, 11.1, 15.6, 20.8, 26.1, 30.8], "energy_meV_per_formula_unit": [0.0, 1.2, 2.7, 2.2, -2.0, -9.0, -12.4], "largest_force_left_eV_per_A": 0.02}}, "top": {"r²SCAN+rVV10": {"a_b_c_A": [5.239, 5.074, 5.084], "volume_per_cation_site_A3": 33.78, "by_element": {"Ga": {"coordination": 4.3, "bond_A": 1.917, "bader_charge_e": 2.0}, "Zr": {"coordination": 6.3, "bond_A": 2.13, "bader_charge_e": 2.68}, "Sc": {"coordination": 5.8, "bond_A": 2.1, "bader_charge_e": 2.12}, "O": {"coordination": 3.2, "bond_A": 2.114, "bader_charge_e": -1.34}}, "mean_anion_shifts_from_fluorite_A": {"tetragonal_along_a": 0.324, "polar_along_c": 0.163, "antipolar_along_c": 0.177}}, "gap_eV": {"r²SCAN+rVV10": 4.28, "HSE06": 5.39}}}, "with the layers changing roles": {"motion": "The spacer layers turn polar as the polar ones turn into spacers. Halfway is the Pbcn structure, or the tetragonal one where the antipolar shift vanishes.", "barrier_meV_per_formula_unit": {"r²SCAN+rVV10": 45.0, "r²SCAN": 45.4, "PBEsol": 43.8, "HSE06": 47.8}, "polarisation_uC_per_cm2": {"r²SCAN+rVV10": 39.3, "r²SCAN": 34.9, "PBEsol": 40.7}, "steepest_slope_as_a_field_there_and_back_MV_per_cm": {"r²SCAN+rVV10": [6.8, 5.0], "r²SCAN": [8.2, 3.0], "PBEsol": [6.5, 4.7]}, "reversed_state's_energy_meV_per_formula_unit": {"r²SCAN+rVV10": 43.9, "r²SCAN": 44.3, "PBEsol": 41.6}, "antipolar_shift_near_halfway_A": {"r²SCAN+rVV10": 0.02, "r²SCAN": 0.02, "PBEsol": 0.02}, "r²SCAN+rVV10": {"anions'_mean_travel_against_the_cations_A": 0.435, "effective_charge_of_an_anion_over_that_travel_e": -1.97, "images": {"charge_switched_uC_per_cm2": [0.0, 2.4, 4.7, 6.9, 9.4, 11.8, 14.5, 17.1, 20.0, 22.9, 25.8, 28.6, 31.4, 34.4, 36.6, 38.6, 42.5, 46.8, 50.3, 53.6, 56.9, 60.1, 63.0, 65.9, 68.8, 71.3, 73.8, 76.3, 78.7], "energy_meV_per_formula_unit": [0.0, 0.7, 2.3, 4.1, 6.8, 9.8, 13.6, 17.4, 21.5, 25.1, 27.5, 28.4, 27.5, 25.0, 22.6, 20.9, 20.4, 22.8, 26.9, 31.6, 36.0, 39.7, 42.6, 44.4, 45.1, 45.2, 44.8, 44.2, 43.9], "largest_force_left_eV_per_A": 0.07}}, "top": {"r²SCAN+rVV10": {"a_b_c_A": [5.263, 5.058, 5.075], "volume_per_cation_site_A3": 33.77, "by_element": {"Ga": {"coordination": 5.0, "bond_A": 1.971, "bader_charge_e": 2.0}, "Zr": {"coordination": 6.2, "bond_A": 2.128, "bader_charge_e": 2.68}, "Sc": {"coordination": 5.9, "bond_A": 2.12, "bader_charge_e": 2.12}, "O": {"coordination": 3.2, "bond_A": 2.119, "bader_charge_e": -1.34}}, "mean_anion_shifts_from_fluorite_A": {"tetragonal_along_a": 0.33, "polar_along_c": -0.161, "antipolar_along_c": 0.174}}, "gap_eV": {"r²SCAN+rVV10": 3.46, "HSE06": 4.53}}}, "across the cation planes": {"motion": "The threefold oxygens go on through a plane of cations, by the Pbcm structure. That moves charge the opposite way to the other two routes.", "no_band_to_a_reversed_state": "In r²SCAN+rVV10 the reversed state relaxed to a structure nearer to the tetragonal phase. It ended 0.21 Å rms from the pure tetragonal phase, with 0 atoms over 0.7 Å from its sites, and 15% of the way to the polar phase."}}, "lowest_free_path_found": {"search": "PET-MAD relaxed 6 paths, towards 1 reversed state. The one that was kept, by its r²SCAN+rVV10 top, began as the route with the layers changing roles, taken as a moving front. It has 2 high summits in PET-MAD, of which r²SCAN+rVV10 refined 1.", "barrier_meV_per_formula_unit": {"r²SCAN+rVV10": 43.8, "r²SCAN": 44.3, "PBEsol": 41.6, "LDA": 42.4, "HSE06": 46.0}, "r²SCAN+rVV10": {"barrier_eV_per_cell": 1.4, "barrier_over_the_lowest_uniform_one": 0.97, "rows_of_oxygen_at_the_top": {"under a fifth of the way": 0, "on their way": 1, "over four fifths of the way": 15}}, "top": {"r²SCAN+rVV10": {"a_b_c_A": [5.271, 5.054, 5.074], "volume_per_cation_site_A3": 33.8, "by_element": {"Ga": {"coordination": 5.1, "bond_A": 1.978, "bader_charge_e": 2.0}, "Zr": {"coordination": 6.3, "bond_A": 2.129, "bader_charge_e": 2.68}, "Sc": {"coordination": 5.8, "bond_A": 2.113, "bader_charge_e": 2.12}, "O": {"coordination": 3.2, "bond_A": 2.121, "bader_charge_e": -1.34}}, "mean_anion_shifts_from_fluorite_A": {"tetragonal_along_a": 0.342, "polar_along_c": -0.189, "antipolar_along_c": 0.209}}, "gap_eV": {"r²SCAN+rVV10": 3.43, "HSE06": 4.51}}}, "changes": {"from": "ZrO2, stress-free", "the barrier to uniform reversal with the layers changing roles, in meV per formula unit": "Not compared, as the two cases' bands pass by different structures halfway.", "the barrier on the lowest free path found, in meV per formula unit": {"r²SCAN+rVV10": 1.6, "r²SCAN": 3.5, "PBEsol": 0.0, "LDA": 4.1, "HSE06": 5.1, "methods_agree_on_the_sign": "too close to tell", "note": "The two paths lead to different reversed states, by different routes, which the methods can rank differently. The two paths differ in kind, as only one has its rows in step at its top."}}, "r²SCAN+rVV10_structure_at_the_top_with_the_layers_changing_roles": {"cell_A": [[10.525, 0.0, 0.0], [0.0, 10.116, 0.0], [0.0, 0.0, 10.149]], "fractional_positions": {"Ga": "0.0174 0.0092 0.0194; 0.5200 0.4993 0.5199", "Zr": "0.0080 0.9925 0.5272; 0.9898 0.2496 0.2732; 0.9894 0.2530 0.7760; 0.0141 0.4919 0.0314; 0.0028 0.4953 0.5219; 0.9886 0.7581 0.2692; 0.9785 0.7544 0.7748; 0.2399 0.0012 0.2706; 0.2528 0.0221 0.7417; 0.2655 0.2619 0.0355; 0.2591 0.2718 0.5238; 0.2420 0.5082 0.7717; 0.2549 0.7364 0.0335; 0.2634 0.7490 0.5215; 0.5136 0.0074 0.0322; 0.5133 0.9910 0.5302; 0.4875 0.2665 0.2898; 0.4905 0.2611 0.7777; 0.5159 0.4905 0.0341; 0.4878 0.7500 0.2778; 0.7360 0.9909 0.2789; 0.7354 0.9930 0.7828; 0.7668 0.2523 0.0263; 0.7566 0.2541 0.5250; 0.7417 0.4928 0.2785; 0.7335 0.4949 0.7769; 0.7571 0.7585 0.0300; 0.7593 0.7571 0.5285", "Sc": "0.2344 0.4936 0.2852; 0.5046 0.7246 0.7460", "O": "0.1718 0.1093 0.1176; 0.0741 0.0933 0.3588; 0.1608 0.1168 0.6042; 0.0870 0.0888 0.8605; 0.1108 0.3600 0.1503; 0.1332 0.3607 0.4025; 0.1002 0.3749 0.6533; 0.1481 0.3725 0.9004; 0.1665 0.5997 0.1289; 0.0749 0.6064 0.3709; 0.1583 0.6141 0.6228; 0.0923 0.6358 0.8882; 0.1000 0.8646 0.1140; 0.1426 0.8617 0.3936; 0.1130 0.8747 0.6685; 0.4248 0.1535 0.1288; 0.3244 0.1555 0.3674; 0.4041 0.1301 0.6330; 0.3411 0.1200 0.8896; 0.3625 0.3920 0.1611; 0.3948 0.3951 0.4218; 0.3411 0.3672 0.6752; 0.3955 0.3859 0.9087; 0.4188 0.6492 0.1106; 0.3239 0.6576 0.3568; 0.4077 0.6177 0.6094; 0.3305 0.6831 0.8577; 0.3524 0.8946 0.1220; 0.3920 0.8933 0.3964; 0.3665 0.8755 0.6585; 0.6732 0.0986 0.1134; 0.5770 0.1060 0.3733; 0.6647 0.1078 0.6233; 0.5807 0.1031 0.8670; 0.6143 0.3580 0.1531; 0.6431 0.3642 0.4003; 0.5937 0.3721 0.6461; 0.6448 0.3566 0.8992; 0.6688 0.6048 0.1215; 0.5759 0.5993 0.3687; 0.6580 0.6134 0.6243; 0.5769 0.5925 0.8699; 0.6004 0.8666 0.1533; 0.6386 0.8606 0.4013; 0.6150 0.8651 0.6493; 0.6338 0.8643 0.9041; 0.9245 0.1396 0.1075; 0.8266 0.1470 0.3635; 0.9211 0.1489 0.6121; 0.8293 0.1528 0.8590; 0.8625 0.3836 0.1486; 0.8894 0.3849 0.3969; 0.8492 0.3852 0.6486; 0.8968 0.3921 0.8972; 0.9173 0.6408 0.1189; 0.8287 0.6461 0.3711; 0.9107 0.6445 0.6229; 0.8249 0.6527 0.8658; 0.8469 0.8747 0.1624; 0.8909 0.8860 0.4032; 0.8595 0.8895 0.6524; 0.9033 0.8934 0.9096"}}, "notes_on_the_results": {"doubts": ["The cell that is listed as the polar phase is strongly distorted, and lies 28% of the way to the tetragonal phase. The other energies count from it.", "In LDA, the reversed state of the route with the layers changing roles relaxed to a structure nearer to the tetragonal phase. It ended 0.18 Å rms from the pure tetragonal phase, with 0 atoms over 0.7 Å from its sites, and 12% of the way to the polar phase."]}, "run_times": ["tighter r²SCAN+rVV10 relaxations of the phases in our DFT code, 12 runs (94 atoms): 43 to 132 s each on 8 vCPUs (AMD EPYC, Intel Xeon).", "one route's r²SCAN+rVV10 relaxations and elastic bands in our DFT code, with starts and steps from PET-MAD, 3 runs (94 atoms): 498 to 3,651 s each on 8 vCPUs (AMD EPYC, Intel Xeon).", "a search for paths with PET-MAD, and its r²SCAN+rVV10 saddles in our DFT code, 2 runs (94 atoms): 310 to 592 s each on 16 vCPUs (Intel Xeon).", "r²SCAN+rVV10 single points in our DFT code, with a search for lower electronic states and Bader charges (94 atoms): 1,169 s on 8 vCPUs (Intel Xeon).", "the phases, bands and saddle relaxed again in r²SCAN, in our DFT code, with steps from PET-MAD (94 atoms): 1,686 s on 8 vCPUs (Intel Xeon).", "tighter r²SCAN relaxations of the phases in our DFT code (94 atoms): 421 s on 8 vCPUs (Intel Xeon).", "r²SCAN single points in our DFT code, with a search for lower electronic states (94 atoms): 393 s on 8 vCPUs (Intel Xeon).", "the phases, bands and saddle relaxed again in PBEsol, in our DFT code, with steps from PET-MAD (94 atoms): 862 s on 8 vCPUs (AMD EPYC).", "tighter PBEsol relaxations of the phases in our DFT code (94 atoms): 209 s on 8 vCPUs (Intel Xeon).", "PBEsol single points in our DFT code, with a search for lower electronic states (94 atoms): 151 s on 8 vCPUs (AMD EPYC).", "the phases, bands and saddle relaxed again in LDA, in our DFT code, with steps from PET-MAD (94 atoms): 421 s on 8 vCPUs (Intel Xeon).", "tighter LDA relaxations of the phases in our DFT code (94 atoms): 217 s on 8 vCPUs (Intel Xeon).", "LDA single points in our DFT code, with a search for lower electronic states (94 atoms): 231 s on 8 vCPUs (Intel Xeon).", "HSE06 single points in our DFT code, with a search for lower electronic states (94 atoms): 4,208 s on 16 vCPUs (Intel Xeon).", "r²SCAN+rVV10 single points in our DFT code, with a search for lower electronic states and Berry phases (94 atoms): 2,609 s on 8 vCPUs (Intel Xeon).", "r²SCAN single points in our DFT code, with a search for lower electronic states and Berry phases (94 atoms): 2,794 s on 8 vCPUs (Intel Xeon).", "PBEsol single points in our DFT code, with a search for lower electronic states and Berry phases (94 atoms): 543 s on 8 vCPUs (AMD EPYC).", "r²SCAN+rVV10 single points in our DFT code, with a search for lower electronic states, 2 runs (94 atoms): 148 to 292 s each on 8 vCPUs (Intel Xeon).", "HSE06 single points in our DFT code, with a search for lower electronic states (94 atoms): 12 s on one H100."]}